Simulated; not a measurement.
{"formula": "Zn4TeSe3", "space_group": "R3m", "property": "pair of antisites", "of": {"defect": "Te and Zn on each other's sites", "charge": 0}, "method": {"name": "r²SCAN+rVV10 supercell, relaxed in a fixed cell", "program": "dft", "known_error": "It wasn't checked against measurement; in seven tests a larger cell changed it by up to 0.34 eV, and may change it by more where the two atoms aren't neighbours or leave their sites."}, "notes": ["Two nearby atoms of unlike elements, from among Te and Zn, were exchanged in a supercell of 64 atoms that repeats every 10.8 Å, and all atoms were relaxed in the fixed cell.", "Only the neutral defect was calculated, though in a crystal with a gap a charged one may cost less.", "An element's sites are numbered in the order in which the structure lists them.", "The values leave out spin–orbit coupling.", "The remaining notes are on the crystal's structure and ground state.", "Without spin–orbit coupling, a narrow gap in r²SCAN+rVV10 of a compound of Sb, Te, Hg or Tl can be too wide as well as too narrow.", "With spin–orbit coupling a gap in r²SCAN+rVV10 is usually too narrow, so it needn't be nearer the real one than the gap without."], "values": {"energy_to_exchange_two_nearby_atoms_eV": 4.47}, "structure": {"cell": {"a": 4.07, "c": 39.843}, "sites": [["Zn", "3a", 0, 0, 0], ["Zn", "3a", 0, 0, 0.2418], ["Zn", "3a", 0, 0, 0.4943], ["Zn", "3a", 0, 0, 0.7469], ["Te", "3a", 0, 0, 0.3077], ["Se", "3a", 0, 0, 0.061], ["Se", "3a", 0, 0, 0.5557], ["Se", "3a", 0, 0, 0.8083]], "relaxed_in": "r²SCAN+rVV10", "starting_structure": "a calculated one from the Alexandria database"}, "ground_state": {"method": "r²SCAN+rVV10", "program": "dft", "energy_above_hull_meV_per_atom": 23, "magnetic_order": "none"}, "notes_on_the_results": {"notes": ["The cheapest pair is Te–Zn2 (2.63 Å), whose exchange takes 4.47 eV.", "The mean distance to the atoms that were nearest to each site goes from 2.58 to 2.60 Å with Zn on Te's site (3 Zn and 1 Te, which end at 2.53 to 2.76 Å) and from 2.51 to 2.86 Å with Te on Zn2's site (1 Zn and 3 Se, which end at 2.53 to 3.46 Å). The distances that shorten by 0.4 Å or more, to under 3.6 Å, are 1 Te–Zn from 4.07 to 3.22 Å, 1 Zn–Zn from 4.07 to 3.13 Å, 1 Te–Zn from 4.07 to 3.37 Å and 2 Se–Se from 4.07 to 3.57 Å. Besides, 1 Te and 2 Se move by 0.6 to 1.0 Å.", "The crystal's gap in r²SCAN+rVV10 is 1.01 eV, and the swap leaves no level deep in it, and no free electrons or holes.", "A learned potential (PET-OMat) gave DFT its first guesses. It also pushed the atoms around this pair to look for other minima, and the lowest that it reached in that way led DFT to the same energy as another starting structure. Also relaxed: Te–Zn1 (2.56 Å), 0.44 eV higher. Further pairs were relaxed only with that potential, which puts Te–Zn3 (6.30 Å) higher, though it can misrank them, but can't rule out Te–Zn4 (4.83 Å)."]}, "run_times": {"this_property": ["The learned potential PET-OMat, relaxations of a supercell with an antisite pair (64 atoms, 4 defect positions): 74 s on 16 vCPUs (AMD EPYC).", "r²SCAN+rVV10 relaxation in a fixed cell, 4 runs (64 atoms, 4 k-points): from 49 s (5 steps) to 7.2 min (12 steps) on 4 vCPUs, summing to 12 min.", "r²SCAN+rVV10 single point, 6 runs: from 10 s (8 atoms, 32 k-points) to 4.2 min (64 atoms, 4 k-points, spin-polarised) on 4 vCPUs, summing to 12 min.", "r²SCAN+rVV10 single point, 2 runs (64 atoms): 33 s (4 k-points, spin-polarised) and 53 s (12 k-points) on 16 vCPUs (AMD EPYC).", "r²SCAN+rVV10 single point (64 atoms, 4 k-points, spin-polarised): 4 s on one H100 GPU.", "Together these used 2.3 vCPU-hours and 4 s of an H100.", "Its runs, timed or not, include those on the perfect crystal."]}}